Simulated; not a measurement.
{"formula": "K3WBr2Cl6", "space_group": "C2/m", "property": "refractive index and optical absorption", "method": {"name": "r²SCAN+U+rVV10 by independent particles, moved to HSE06's gap, without excitons, local fields, phonons or spin–orbit coupling", "program": "dft", "known_error": "We have no test on magnets, and in our tests on 54 other crystals with direct gaps over 1.2 eV, it missed the refractive index measured below the gap by 3% on average."}, "notes": ["In a magnet one shift for all transitions is crude, and those within an ion's own shell, which colour many such crystals, are missing. If p, d or f levels of W form a band edge, spin–orbit coupling mixes them, which can brighten a weak or forbidden transition, though not one that parity forbids.", "Spin–orbit coupling, which is left out, may change the gap and this spectrum.", "The onsets share the error of HSE06's gap. In our one test on a magnet of a 4d or 5d metal HSE06's gap was about 2 eV wider than the measured one, and in 44 magnetic insulators of 3d metals it missed by 0.7 eV on average.", "The remaining notes are on the crystal's structure and ground state.", "The magnetic orders were compared without spin–orbit coupling, which is strong on W, and can change which is lowest.", "r²SCAN+U+rVV10 can choose the wrong magnetic order, or give one to a crystal that really has none.", "A U can give moments to a compound with one d electron that really has none, as it does the metal SrVO₃, and VO₂, whose ions really pair."], "caution": "Some of these results are doubtful; see the notes after them.", "values": {"refractive_index_at_long_wavelengths": 1.9, "electronic_permittivity": 3.6, "refractive_index_at_589_nm": 1.85, "refractive_index_at_589_nm_by_polarisation": {"at 3° from c": 1.78, "nearly perpendicular to the bc plane": 1.86, "along b": 1.9}, "birefringence_at_long_wavelengths": 0.06, "birefringence_at_589_nm": 0.125, "abbe_number": null, "onset_of_direct_absorption_at_1_per_μm_eV": 1.46, "onset_above_band_gap_eV": 0.15, "onset_of_direct_absorption_at_10_per_μm_eV": 2.92, "direct_absorption_at_589_nm_per_μm": 2.5, "efficiency_of_an_ideal_solar_cell_0.5_μm_thick_by_direct_absorption_percent": 26.4}, "structure": {"cell": {"a": 15.953, "b": 8.509, "c": 5.523, "beta": 91.44}, "sites": [["K", "2a", 0, 0, 0], ["K", "4f", 0.25, 0.25, 0.5], ["W", "2d", 0, 0.5, 0.5], ["Br", "4i", 0.1941, 0, 0.0915], ["Cl", "4i", 0.3826, 0, 0.7481], ["Cl", "8j", 0.0648, 0.304, 0.7348]], "relaxed_in": "r²SCAN+U+rVV10 (U = 3 eV on W)", "starting_structure": "a calculated one from the Alexandria database"}, "ground_state": {"method": "r²SCAN+U+rVV10", "program": "dft", "energy_above_hull_meV_per_atom": 104, "magnetic_order": "ferromagnetic", "kind_of_order_is_decided_in_this_method": false}, "notes_on_the_results": {"notes": ["Every transition is moved up by 0.33 eV, which makes the least direct gap 1.34 eV, as in HSE06. The band gap in HSE06 is 1.31 eV, and without phonons nothing is absorbed between the two.", "The transition across r²SCAN+U+rVV10's least direct gap, at Γ, is forbidden or nearly so: its Kane energy 2|p|²/m is under 0.01 eV. The first transition at that point whose mean Kane energy is 1 eV or more lies 2.94 eV higher.", "The polarisations' onsets lie close together: their spread, from where one reaches 1 per μm to where all do, is 0.01 eV.", "Up to 8 eV, the mean ε₂, smoothed by 0.1 eV, has 5 peaks, of which the lowest in energy and the most prominent are 1.1 at 1.7 eV, 2.7 at 3.8 eV, 2.5 at 4.4 eV and 2.8 at 7.1 eV.", "Light of 589 nm lies above the direct gap, so the index there is the real part of a complex one, which we haven't tested and which can change fast with the wavelength. The mean index rises by 0.1274 from 656 to 486 nm, for an Abbe number of 6.7, which doesn't count, since the crystal absorbs at or near those wavelengths.", "Sunlight (AM1.5G) offers 35.6 mA/cm² above the band gap of 1.31 eV, of which a film 500 nm thick on a mirror, with no reflection at its front, absorbs 28.4. With only the radiative loss of a perfect absorber with that gap, a film's efficiency would be 26.4%.", "The remaining notes are on the crystal's structure and ground state.", "The magnetic order is undecided, since the lowest states are too close to rank with confidence.", "The gap in r²SCAN+U+rVV10 may be too narrow, but a U on Mo or W can also open a gap in a crystal that is really a metal."]}, "run_times": {"this_property": ["HSE06 single point with band energies, 2 runs (12 atoms, 30 k-points, bands at 6 k-points, spin-polarised): 32 s each on 16 vCPUs (AMD EPYC).", "PBEsol+U single point, 2 runs (12 atoms, 9 k-points, spin-polarised): 4 s each on 4 vCPUs (AMD EPYC).", "PBEsol+U search for the lowest filling of the orbitals (12 atoms, 9 k-points, spin-polarised, light settings): 25 s on 4 vCPUs (AMD EPYC).", "r²SCAN+U+rVV10 single point with independent-particle optics (12 atoms, 120 k-points, 60-point k-mesh for the optics, 120 bands, k·p interpolation between the k-points, spin-polarised): 56 s on 16 vCPUs (Intel Xeon).", "r²SCAN+U+rVV10 single point with independent-particle optics (12 atoms, 120 k-points, 1 k-point for the optics, 25 empty bands, spin-polarised): 26 s on 16 vCPUs (AMD EPYC).", "Together these used 41 vCPU-minutes."]}}